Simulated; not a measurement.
{"formula": "YAuTe2", "space_group": "Cm", "property": "electric field gradients and quadrupole couplings", "method": {"name": "r²SCAN+rVV10", "program": "dft", "known_error": "These runs use's own PAW data, which differ from the ground state's."}, "notes": ["The gradients are for atoms at rest. Vzz is the tensor's principal value of largest size. A coupling is the size of eQVzz/h, for the isotope's tabulated quadrupole moment Q (Stone, IAEA, INDC(NDS)-0833, 2021). A site's number counts its element's sites in the structure's order.", "Spin–orbit coupling is left out, which can move the gradients at and beside Au and Te. In our tests it moved some heavy elements' by next to nothing, and Bi's in Bi₂Se₃ by over half.", "The remaining notes are on the crystal's structure and ground state.", "The ground state's two gaps alone don't show whether spin–orbit coupling has inverted the bands.", "Without spin–orbit coupling, a narrow gap in r²SCAN+rVV10 of a compound of Sb, Te, Hg or Tl can be too wide as well as too narrow.", "With spin–orbit coupling a gap in r²SCAN+rVV10 is usually too narrow, unless the bands are inverted, so it needn't be nearer the real one than the gap without."], "caution": "Some of these results are doubtful; see the notes after them.", "structure": {"cell": {"a": 15.996, "b": 4.268, "c": 7.749, "beta": 115.49}, "sites": [["Y", "2a", 0, 0, 0], ["Y", "2a", 0.2608, 0, 0.3133], ["Au", "2a", 0.3444, 0, 0.7452], ["Au", "2a", 0.6097, 0, 0.3133], ["Te", "2a", 0.1514, 0, 0.5552], ["Te", "2a", 0.4039, 0, 0.1285], ["Te", "2a", 0.6488, 0, -0.0013], ["Te", "2a", 0.9035, 0, 0.5716]], "relaxed_in": "r²SCAN+rVV10", "starting_structure": "a calculated one from the Alexandria database"}, "values": {"sites": {"Y1": {"Vzz_1e21_V_per_m2": 1.03, "asymmetry": 0.54}, "Y2": {"Vzz_1e21_V_per_m2": -2.96, "asymmetry": 0.62}, "Au1": {"Vzz_1e21_V_per_m2": -10.9, "asymmetry": 0.3, "Vzz_axis": "at 32° to its shortest bond (to Te)", "isotope": "197Au", "quadrupole_coupling_size_MHz": 144, "highest_NQR_line_MHz": 72.9}, "Au2": {"Vzz_1e21_V_per_m2": 21.0, "asymmetry": 0.63, "Vzz_axis": "at 85° to its shortest bond (to Te)", "isotope": "197Au", "quadrupole_coupling_size_MHz": 277, "highest_NQR_line_MHz": 147}, "Te1": {"Vzz_1e21_V_per_m2": -25.3, "asymmetry": 0.53}, "Te2": {"Vzz_1e21_V_per_m2": 31.2, "asymmetry": 0.93}, "Te3": {"Vzz_1e21_V_per_m2": 32.7, "asymmetry": 0.15}, "Te4": {"Vzz_1e21_V_per_m2": -19.4, "asymmetry": 0.42}}}, "ground_state": {"method": "r²SCAN+rVV10", "program": "dft", "energy_above_hull_meV_per_atom": 43, "magnetic_order": "none"}, "notes_on_the_results": {"notes": ["By Löwdin's projections in the DFT code, Au1's d orbitals hold 9.71 electrons, and dxy + dx²−y² − (dxz + dyz)/2 − dz² is +0.08, with z along the axis of Vzz; Au2's d orbitals hold 9.67 electrons, and dxy + dx²−y² − (dxz + dyz)/2 − dz² is −0.04, with z along the axis of Vzz. These counts move charge from anions to cations, so they compare only between sites with like neighbours, and to about 0.03 electron. A positive imbalance makes Vzz more positive, but uneven p orbitals, which aren't counted, often outweigh it.", "The gradient at Au1 and Au2 is less sure than the known error says. Those of linear gold(I) were 11 to 38% too small, and those of square-planar gold(III) up to 1.9 mm/s off, most of all where the measured one is near zero.", "Where the asymmetry is near 1, Vzz's sign and axis say little."]}, "run_times": {"this_property": ["r²SCAN+rVV10 single point with electric field gradients (8 atoms, 200 k-points): 58 s on 4 vCPUs (Intel Xeon).", "r²SCAN+rVV10 single point (8 atoms, 200 k-points): 37 s on 4 vCPUs (AMD EPYC).", "Together these used 6.3 vCPU-minutes."]}}